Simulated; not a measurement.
{"formula": "Zn3TeO6", "space_group": "P2_1/c", "property": "spin–orbit splittings at the band edges", "method": {"name": "r²SCAN with spin–orbit coupling", "program": "dft", "known_error": "In our tests on 11 semiconductors with no atom heavier than tellurium, r²SCAN's split-off energies were typically 5% under the measured ones (in Carrier and Wei, arXiv:cond-mat/0403409), while its gaps are usually too narrow, and its spin splittings have had only one test against measurement (Sakano et al., arXiv:1205.3005)."}, "notes": ["The bands, and so the gap, were made self-consistent with spin–orbit coupling, with no atom moved.", "The crystal has an inversion, which with time reversal keeps every level twofold, so no band's spins are split.", "The remaining notes are on the crystal's structure and ground state.", "The gap of an oxide of Zn, Cd, In or tetravalent Sn in r²SCAN is often half the real one."], "caution": "The crystal's structure or ground state is in some doubt; see the notes after the results.", "structure": {"cell": {"a": 5.181, "b": 5.173, "c": 9.378, "beta": 122.98}, "sites": [["Zn", "2a", 0, 0, 0], ["Zn", "4e", 0.2324, 0.0283, 0.7347], ["Te", "2d", 0.5, 0, 0.5], ["O", "4e", 0.1513, 0.1006, 0.2757], ["O", "4e", 0.2309, 0.6756, 0.0498], ["O", "4e", 0.4277, 0.1953, 0.0904]], "relaxed_in": "r²SCAN", "starting_structure": "a guess, made by putting other elements into another crystal's structure, and relaxing or resizing it with learned potentials"}, "values": {"r²SCAN_gap_without_the_coupling_eV": 2.02, "r²SCAN_gap_with_the_coupling_eV": 2.03, "valence_top_at": "Γ", "conduction_bottom_at": "Γ", "valence_spin_splitting_meV": 0, "valence_spin_splitting_coefficient_α_eV_Å": 0, "conduction_spin_splitting_meV": 0, "conduction_spin_splitting_coefficient_α_eV_Å": 0}, "ground_state": {"method": "r²SCAN", "program": "dft", "energy_above_hull_meV_per_atom": 54, "magnetic_order": "none"}, "notes_on_the_results": {"notes": ["Without the coupling, neither edge is a threefold level that lies clear of the other bands, so no split-off energy is given.", "The remaining notes are on the crystal's structure and ground state.", "The crystal lies 54 meV per atom above another structure of this formula, one built by analogy with a form of Zn₂CoTeO₆, in space group C2/c.", "Another structure of this formula, a measured one (COD 2211529) in space group C2/c, lies 48 meV per atom below the crystal."]}, "run_times": {"this_property": ["r²SCAN+SOC single point with band energies (20 atoms, 48 k-points, with a search for the band edges over many further k-points): 43 s on 16 vCPUs (Intel Xeon)."]}}